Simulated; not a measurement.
{"material": "Fm-3m GdSb(100) on Fd-3m TiW(100) [bcc (100)]", "family": "joints between two conductors", "design": {"substrate": "TiW", "film": "GdSb", "fit": 1}, "method": "One abrupt interface between two stoichiometric slabs in vacuum, at 0 K, with the film strained to the substrate. Indices are on the axes of each space group's standard setting. Each crystal was relaxed beforehand in r²SCAN+rVV10 in VASP. The learned potential PET-MAD ranked its faces and endings, and with D3 chose the arrangement, and but for magnetic metals and some other magnets set the film's thinning and inner displacements and each slab's far face, which DFT holds as they are. r²SCAN+rVV10 in our DFT code (PAW, 480 eV, dipole correction) relaxed up to 6 Å on each side of the interface, and the same atoms of each slab alone, for up to three pairs of endings. The values are those of the pair with the highest work of separation less the cost of its two cuts, which is the potential's less what the bare slabs gain in DFT.", "check_against_measurements": {"summary": "The works were compared with published values for 30 pairs. The 6 pairs of solid elements, whose values rest on estimated surface energies, were 0.27 J/m² off (root mean square), but the 24 of a metal on a carbide, nitride or boride, mostly measured as liquid drops and then raised by 28% (the median by which the solid metals' calculated surface energies exceed their liquids' measured surface tensions), were 1.3 J/m² too high on average, and their differences hardly beat predicting none (1.15 against 1.26 J/m²). The work functions of 41 faces, nearly all of elements, were 0.31 eV off, and 0.11 eV too low on average. Works between other compounds, and the distance, are unchecked. About a fifth of the library was added after this comparison: most of its magnets, ordered alloys and semimetals, every crystal of over 24 atoms, and those with Pr, Nd or a noble gas.", "properties": {"work of separation": {"bar": "missed, with an error in a change of 1.18 J/m², against a bar of 0.45 and 1.44 for predicting no change", "least_change_taken_as_resolved": "1.45 J/m²"}, "contact potential": {"bar": "missed, with an error in a change of 0.41 eV, against a bar of 0.30 and 0.82 for predicting no change", "least_change_taken_as_resolved": "0.45 eV"}}}, "known_limit": "Where our DFT code holds a lanthanide's 4f shell in the core, it uses pslibrary's PAW files with an added f projector. That projector was set by agreement with VASP, so a repeat in VASP isn't wholly independent.", "warnings": ["The 4f electrons of Gd are held in the core, as for a trivalent atom, by pslibrary's PAW files with an added f projector that was set by agreement with VASP.", "TiW is a small ordered cell, which stands for a crystal whose mixed atoms are usually disordered.", "Nothing tests how far the two crystals would react in time, or whether this interface could be grown. Other faces, endings or oxygen contents can give very different values."], "caution": "Some of these results are doubtful; see the notes after them.", "substrate": {"formula": "TiW", "space_group": "Fd-3m", "lattice_lengths_A": [6.341, 6.341, 6.341], "face": "(100)", "cells_in_the_ending": 1, "outer_planes_before_relaxing": "TiW, TiW at 1.6 Å", "on_the_relaxed_bare_face": "each element's outermost atom lies at a depth of 0.0 Å for Ti and 0.2 Å for W", "bare_work_function_eV": 3.83}, "film": {"formula": "GdSb", "space_group": "Fm-3m", "lattice_lengths_A": [6.228, 6.228, 6.228], "face": "(100)", "cells_in_the_ending": 1, "outer_planes_before_relaxing": "GdSb, GdSb at 3.1 Å", "on_the_relaxed_bare_face": "each element's outermost atom lies at a depth of 0.0 Å for Sb and 0.2 Å for Gd", "note": "The lattice lengths are the unstrained crystal's, and the bare levels the strained film's.", "bare_work_function_eV": 4.1}, "fit": "1 cell of GdSb(100) on 1 of TiW(100), with [01-1] along [011], in 20.1 Å² and 24 atoms; the film is strained by +1.8% and +1.8% in the plane and −0.3% along its normal", "values": {"work_of_separation_J_per_m2": 2.69, "shortest_distance_across_A": 2.92, "contact_potential_eV": 0.27}, "standard_errors": {}, "definitions": {"work_of_separation_J_per_m2": "The energy to part the interface into two relaxed slabs, with the film still strained.", "shortest_distance_across_A": "The shortest distance between an atom of the substrate and one of the film.", "contact_potential_eV": "The film's work function less the substrate's, on the bare faces that join."}, "search": ["the learned potential PET-MAD, with D3's dispersion, relaxed 32 placings, and has a work of separation of 2.93 J/m² for this one", "TiW ends, before relaxing and in one cell of its face, in TiW, TiW at 1.6 Å", "GdSb ends, before relaxing and in one cell of its face, in GdSb, GdSb at 3.1 Å", "TiW's indices are on its ordered cell's axes, and its (100) is the (100) face of its parent bcc", "the potential has no spin, and was given Y in place of Gd"], "other_endings": [], "bonding": "shortest distance across 2.92 Å (Sb–Ti, the film's atom first); contacts within 1.17 times their covalent radii and 0.7 Å of both atoms' shortest: Sb–Ti 14.9 per nm² at 2.92–3.39 Å, Sb–W 9.9 per nm² at 2.96 Å, Gd–Ti 9.9 per nm² at 3.21–3.22 Å, Gd–W 14.9 per nm² at 3.26–3.79 Å", "structure": {"cell_A": [[4.484, 0.0, 0.0], [0.0, 4.484, 0.0], [0.0, 0.0, 35.84]], "symbols": "Ti W Ti W Ti W Ti W Ti W Ti W Ti W Ti W Gd Sb Gd Sb Gd Sb Gd Sb", "substrate_atoms": 16, "positions_from_the_learned_potential_A": [[2.25, 0.0, 6.69], [4.48, 2.24, 6.94], [2.24, 2.24, 8.27], [0.0, 4.48, 8.29], [4.48, 2.24, 9.86], [2.24, 4.48, 9.9], [0.0, 0.0, 11.46], [2.24, 2.24, 11.46], [2.24, 0.0, 13.03], [0.0, 2.24, 13.04], [2.25, 2.24, 14.65], [0.0, 0.0, 14.62], [0.0, 2.24, 16.18], [2.25, 0.0, 16.24], [0.01, 4.48, 17.73], [2.24, 2.25, 17.66], [4.48, 2.24, 28.93], [2.24, 4.48, 29.15], [2.25, 4.48, 26.03], [0.0, 2.24, 25.95], [0.0, 2.25, 22.9], [2.24, 0.01, 22.98], [2.24, 4.48, 19.99], [4.48, 2.24, 19.54]], "relaxed_positions_A": [[2.25, 0.0, 6.69], [4.48, 2.24, 6.94], [2.24, 2.24, 8.27], [0.0, 4.48, 8.29], [4.48, 2.24, 9.86], [2.24, 4.48, 9.9], [0.0, 0.0, 11.46], [2.24, 2.24, 11.46], [2.24, 0.0, 13.0], [0.0, 2.24, 13.0], [2.24, 2.24, 14.65], [0.0, 0.0, 14.62], [0.0, 2.24, 16.17], [2.24, 0.0, 16.22], [0.0, 4.48, 17.7], [2.24, 2.24, 17.64], [4.48, 2.24, 29.03], [2.24, 4.48, 29.26], [2.25, 4.49, 26.13], [0.0, 2.24, 26.06], [0.0, 2.24, 22.99], [2.24, 0.0, 23.04], [2.24, 4.48, 20.01], [4.49, 2.24, 19.57]], "largest_force_eV_per_A": 0.017}, "notes_on_the_results": {"warnings": ["GdSb has few states at its Fermi level, which its faces, strain or doping can therefore move, and it's calculated without spin–orbit coupling."]}, "run_times": ["structure search with the learned potential PET-MAD and D3 (24 atoms): 95 s on 16 vCPUs (AMD EPYC).", "r²SCAN+rVV10 relaxation of a slab in our DFT code, 2 runs (8 to 24 atoms): 31 to 269 s each on 16 vCPUs (AMD EPYC, Intel Xeon).", "r²SCAN+rVV10 single point of a slab in our DFT code, 2 runs (8 to 24 atoms): 39 to 184 s each on 16 vCPUs (AMD EPYC).", "r²SCAN+rVV10 relaxation of a slab in our DFT code (16 atoms): 43 s on 16 vCPUs (AMD EPYC).", "r²SCAN+rVV10 single point of a slab in our DFT code (16 atoms): 127 s on 16 vCPUs (Intel Xeon)."]}